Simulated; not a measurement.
{"formula": "Ti3CuO", "space_group": "Cmcm", "property": "surface energy and work function", "of": {"face": "(0 1 0)", "terminations": ["Ti, with 2 O at 0.50 Å beneath it as cut", "2 Ti, with 2 Cu at 1.24 Å beneath it as cut"]}, "method": {"name": "r²SCAN on a slab", "program": "our DFT code", "known_error": "In our r²SCAN tests, work functions were 0.2 eV too low on average and up to 0.7 (37 faces of 16 crystals), and five elements' mean surface energies within 21% of measurement; compounds' are untested."}, "notes": ["The surface stress is rough: in our test on one face of a metal, it went from 0.8 to 1.9 N/m with the mesh and the thickness.", "The cut breaks 39.9 Ti–Ti (2.80 to 3.01 Å), 16.0 Ti–O (2.08 Å) and 12.0 Ti–Cu (2.57 to 3.12 Å) bonds per nm², for the two new faces together.", "The slab's two sides differ, so its energy and stress are their means, and any pair of numbers is in the order of the terminations.", "The slab is bare and stoichiometric. A learned potential (PET-OMat) chose its cut and starting positions, from which r²SCAN relaxed it, with its middle held. A reconstruction may have been missed, and no other thickness was tried.", "The remaining notes are on the crystal's structure and ground state.", "r²SCAN binds monovalent Cu in oxides too weakly against divalent Cu and the metal, by about 0.1 eV for each Cu atom in our test against measurement. So it makes Cu₂O unstable against CuO and Cu, though the real one is stable."], "structure": {"cell": {"a": 3.067, "b": 10.353, "c": 8.171}, "sites": [["Ti", "4c", 0, 0.0478, 0.25], ["Ti", "8f", 0, 0.3702, 0.0493], ["Cu", "4c", 0, 0.7468, 0.25], ["O", "4a", 0, 0, 0]], "relaxed_in": "r²SCAN", "starting_structure": "a calculated one, made by putting other elements into a structure from the Materials Project or the Crystallography Open Database and relaxing it with the learned potential PET-OMat", "slab": {"atoms": 30, "thickness_A": 15.5, "surface_cell": {"a": 3.07, "b": 8.17, "gamma": 90.0}}}, "values": {"mean_surface_energy_J_per_m2": 2.35, "work_function_eV": [2.82, 3.23], "mean_tensile_surface_stress_averaged_over_directions_N_per_m": 2.4, "outer_atoms_move_out_from_slab_middle_A": [{"Ti": -0.21}, {"Ti": -0.21}]}, "ground_state": {"method": "r²SCAN", "program": "our DFT code", "energy_above_hull_meV_per_atom": 27, "magnetic_order": "none"}, "repeats": [{"of": "a slab", "report": ["VASP repeated this slab, with its atoms where our DFT code left them. Its figures, with our DFT code's in brackets, are: surface energy 2.35 J/m² (2.35 J/m²); surface stress 2.4 N/m (2.4 N/m); work function 2.83 and 3.23 eV (2.82 and 3.23 eV).", "Its runs were for 2 slabs together."]}], "notes_on_the_results": {"notes": ["Another cut of this face gives 2.03 J/m²."]}, "run_times": {"this_property": ["The learned potential PET-OMat, first guess at the structure, which DFT may not use (10 atoms): 13 s on 4 vCPUs (Intel Xeon).", "The learned potential PET-OMat, screening and relaxations of candidate slabs, 3 runs (at most 112 atoms): from 41 s (1 face) to 4.4 min (14 faces) on 16 vCPUs (AMD EPYC), summing to 6.6 min.", "Our DFT code, r²SCAN relaxation in a fixed cell, 3 runs (cell with vacuum): from 58 s (30 atoms, 60 k-points, 5 steps) to 74 s (50 atoms, 30 k-points, 6 steps) on 16 vCPUs, summing to 3.4 min.", "Our DFT code, r²SCAN relaxation in a fixed cell (20 atoms, 84 k-points, cell with vacuum, 5 steps): 5 s on one H100 GPU.", "Our DFT code, r²SCAN single point, 4 runs: from 93 s (10 atoms, 1,584 k-points) to 8.8 min (20 atoms, 198 k-points, cell with vacuum) on 4 vCPUs (Intel Xeon), summing to 15 min.", "Our DFT code, r²SCAN single point, 4 runs: from 29 s (10 atoms, 1,638 k-points) to 94 s (60 atoms, 63 k-points, cell with vacuum) on 16 vCPUs (AMD EPYC), summing to 3.4 min.", "Together these used 4.6 vCPU-hours and 5 s of an H100.", "These runs were for 4 cuts of its faces together."]}}